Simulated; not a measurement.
{"formula": "RbCl", "space_group": "Fm-3m", "property": "the elastic constants, and the bulk, shear and Young's moduli", "method": {"name": "small strains, starting from the crystal as relaxed in RPBE", "program": "our DFT code", "run_in": "RPBE", "as_run": ["Our DFT code strained the relaxed crystal, in RPBE."], "in_general": "The cell is strained slightly along each independent direction, its atoms are relaxed, and the elastic constants are read from the stresses, in the ground state's own method and magnetic order. The moduli are Hill's means for a dense polycrystal at 0 K. They say how a perfect crystal gives at first, and nothing of when it yields or breaks. Our DFT code, VASP or ABINIT gives the forces and stresses, and our own scripts fit the constants to them. Outside our DFT code they also relax the atoms, and they correct VASP's stress for its cutoff."}, "notes": ["Our DFT code strained the relaxed crystal, in RPBE."], "structure": {"cell": {"a": 6.915}, "sites": [["Rb", "4a", 0, 0, 0], ["Cl", "4b", 0.5, 0.5, 0.5]], "relaxed_in": "RPBE", "starting_structure": "a measured one from the Crystallography Open Database"}, "values": {"bulk_modulus_in_GPa": 11, "shear_modulus_in_GPa": 6, "Young's_modulus_in_GPa": 16}, "notes_on_the_results": {"notes": ["Elastic constants in GPa (atoms relaxed under strains of about 1%): C₁₁ = 22.6, C₁₂ = 5.2, C₄₄ = 5.3.", "A polycrystal, by Hill's mean: bulk modulus 11.0 GPa, shear modulus 6.4 GPa, Young's modulus 16.2 GPa, Poisson's ratio 0.25."]}, "run_times": {"this_calculation": ["Our DFT code, RPBE relaxation in a fixed cell for the elastic constants, 2 runs (2 atoms, 6×6×6 k-mesh, 1 step): 1 s each on 4 vCPUs (Intel Xeon)."]}}